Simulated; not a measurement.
{"formula": "Cu3GeF8", "space_group": "C222", "property": "magnetic ordering temperature, exchange couplings and magnons", "method": {"name": "r²SCAN linear response, with a classical Monte Carlo", "program": "The DFT code and UppASD 6.0.2", "known_error": "Our tests had too few crystals with such spins to give its error, but a weak ferromagnet's temperature can be over ten times too high."}, "notes": ["These values belong to the calculated collinear order, which may well not be the real one, and another order would have others.", "The spins are turned slightly, with all the electrons free to relax, and the energy is mapped on E = −Σ J e·e over pairs of unit vectors, so a positive J favours parallel spins.", "The response is on a k-mesh of 720 points, with 132 empty bands and a smearing of 0.1 eV.", "The response leaves out the U with which the crystal was relaxed.", "The Curie–Weiss temperature is much rougher than an ordering temperature, and can have the wrong sign where couplings compete.", "An element's sites are numbered as they come in the structure.", "The remaining notes are on the crystal's structure and ground state.", "r²SCAN+U can choose the wrong magnetic order, or give one to a crystal that really has none."], "caution": "Some of these results are doubtful; see the notes after them.", "values": {"curie_temperature_K": null}, "structure": {"cell": {"a": 5.324, "b": 9.936, "c": 6.221}, "sites": [["Cu", "2a", 0, 0, 0], ["Cu", "4k", 0.25, 0.25, 0.7666], ["Ge", "2d", 0, 0, 0.5], ["F", "4g", 0, 0.1913, 0], ["F", "4h", 0, 0.1841, 0.5], ["F", "8l", 0.2354, 0.0064, 0.7071]], "relaxed_in": "r²SCAN+U (U = 3 eV on Cu)", "starting_structure": "a calculated one from the Alexandria database"}, "ground_state": {"method": "r²SCAN+U", "program": "dft", "energy_above_hull_meV_per_atom": 116, "magnetic_order": "ferromagnetic"}, "notes_on_the_results": {"notes": ["This response gave KCuF₃ over four times its measured temperature, so for a fluoride with spins on Cu none of the figures below is given as a value.", "An oxide or a halide without a gap is often a false metal, whose couplings can be far from the real crystal's.", "In this calculation it is a metal. Its spins are Cu1 1.00 μB, with what they induce around them. The moment on Cu2 (0.23 μB) counts as induced, and not as a spin.", "The chief couplings in meV, each with the first atom's number of such neighbours: Cu1–Cu1 +0.75 (2 at 5.32 Å), +0.44 (4 at 5.64 Å), +1.70 (2 at 6.22 Å), +0.16 (4 at 8.19 Å), +0.10 (8 at 8.39 Å), +0.09 (4 at 9.41 Å).", "All of one atom's couplings add up to: Cu1 +8.43 meV. The model fades them out between 7 and 14 Å, and each sum is of the faded ones, though the chief couplings are given whole.", "In the model this order is stable against every small turn, so no spiral, canting or other order lies lower.", "In a classical Monte Carlo (UppASD) it orders at 26 K, against 33 K in mean field. Moments this small change their size as they turn, which the model leaves out, so the temperatures may be wrong by a factor of two or more. The Curie–Weiss temperature is +33 K.", "Magnons, by UppASD's linear spin-wave theory without anisotropy: their band is 26 meV wide, and the stiffness D of ħω = Dq² is 114 meV Å², the geometric mean of three principal values that run from 69 to 190. That is an exchange stiffness A of 0.28 pJ/m. The higher magnons would be broadened by the electrons' spin flips. The model holds these small moments at a fixed size, so its magnons may be far off.", "The remaining notes are on the crystal's structure and ground state.", "The lowest calculated mixture of competing phases rests on the fitted energy of Cu, with which that metal's compounds are usually off by 0.1 eV for each of its atoms, and seldom by over 0.3. Alloys and other metal-rich compounds of Cu are left out in r²SCAN+U, and one of them might lower the mixture.", "The ground state's Fermi level lies about 0.2 eV below a gap of about 1.1 eV, with 1 hole between them for every 12 atoms.", "The crystal comes out as a metal with its U, which suits insulators: a U favours moments, and an order of charges or orbitals that would open a gap can be missed."]}, "run_times": {"this_property": ["r²SCAN single point (12 atoms, 90 k-points, spin-polarised, light settings): 36 s on 4 vCPUs (AMD EPYC).", "r²SCAN single point with exchange couplings (12 atoms, 720 k-points, spin-polarised): 25 min on 16 vCPUs (AMD EPYC).", "UppASD, classical Heisenberg Monte Carlo temperature scan with the model's ground state and spin waves (1 spin and 35 couplings per cell, supercells of some thousands of spins): 25 s on 16 vCPUs (AMD EPYC).", "Together these used 6.9 vCPU-hours."]}}